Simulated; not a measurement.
{"formula": "CrFe5", "space_group": "Cmmm", "property": "magnetic ground state among collinear orders", "method": {"name": "r²SCAN", "program": "dft", "known_error": "On metals of V to Ni other than oxides and halides in our tests, it told rightly whether a magnet has a net moment or is an antiferromagnet in 82 of 96, made strong magnets' net moments 14% too large on average, and gave moments to 13 of 22 that have no magnetic order. Its competing phases and elements may have used any of our builds. Put on one zero, their energies agreed within 0.13 meV per atom in nine of ten, but about one magnetic run in fifty ended in another state."}, "notes": ["The moments are spins alone, and a site's is that within a sphere whose radius is about 0.4 of its atom's shortest bond.", "A label such as Fe2 counts that element's sites, in the structure's order.", "Moments that are too large can reverse the polarisation's sign, as they do in iron.", "r²SCAN puts the magnetic metals Cr, Fe and Co too low in energy beside many of their compounds, so one that has been made can seem unstable, most of all where that element is among its competing phases.", "In our tests r²SCAN made most magnetic metals' net moments too large, a few by over half. A weak moment can be several times too large, and even a large one may not be real."], "caution": "Some of these results are doubtful; see the notes after them.", "structure": {"cell": {"a": 2.904, "b": 12.08, "c": 4.025}, "sites": [["Cr", "2a", 0, 0, 0], ["Fe", "2c", 0.5, 0, 0.5], ["Fe", "4i", 0, 0.3323, 0], ["Fe", "4j", 0, 0.1668, 0.5]], "relaxed_in": "r²SCAN", "starting_structure": "a calculated one from the Alexandria database"}, "values": {"magnetic_order": "ferrimagnetic", "kind_of_order_is_decided_in_this_method": true, "net_moment_μB_per_formula_unit": 10.33, "magnetisation_T": 1.71, "site_moments_μB": {"Cr": -2.26, "Fe2": 2.7, "Fe3": 2.66, "Fe1": 2.65}, "spin_polarisation_at_fermi_level_percent": -5, "list_of_orders": [{"order": "the ground state's order (spins opposed in none of the Fe2–Fe2 pairs at 2.46 Å, none of the Fe3–Fe3 pairs at 2.48 Å, all of the Cr–Fe1 pairs at 2.48 Å and none of the Fe1–Fe3 pairs at 2.48 Å)", "energy_meV_per_magnetic_atom": 0}, {"order": "spins opposed in none of the Fe2–Fe2 pairs at 2.46 Å, none of the Fe3–Fe3 pairs at 2.48 Å, half of the Cr–Fe1 pairs at 2.48 Å and none of the Fe1–Fe3 pairs at 2.48 Å", "energy_meV_per_magnetic_atom": 142}, {"order": "spins opposed in all of the Fe2–Fe2 pairs at 2.46 Å, all of the Fe3–Fe3 pairs at 2.48 Å, all of the Cr–Fe1 pairs at 2.48 Å and none of the Fe1–Fe3 pairs at 2.48 Å", "energy_meV_per_magnetic_atom": 149}]}, "ground_state": {"method": "r²SCAN", "program": "dft", "energy_above_hull_meV_per_atom": 68}, "notes_on_the_results": {"notes": ["By their coarse meshes of k-points, the list's energies can be several meV off.", "The polarisation is averaged over about 0.1 eV, and is negative since it favours the minority spin.", "The crystal's relaxation moved far from the starting structure.", "The crystal's relaxation began in space group Amm2 with 6 atoms in the primitive cell, and ended within 0.03 Å of the higher symmetry of space group Cmmm.", "Spins are parallel out to 2.46 Å, and opposed in all of the Cr–Fe1 pairs at 2.48 Å and in none of the Fe2–Fe3 pairs at 2.48 Å.", "This is the lowest state found from 46 collinear starts. The list's distances and energies, per Cr or Fe atom, are from rougher runs with fewer k-points, on the structure relaxed from parallel spins. Some spins of a parallel start turned over by themselves, so there is no relaxed parallel state to compare with. The list leaves out further states, from +154 up."]}}